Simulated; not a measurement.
{"formula": "HfCo6Zn6", "space_group": "Immm", "property": "magnetic ground state among collinear orders", "method": {"name": "r²SCAN", "program": "dft", "known_error": "On metals of V to Ni other than oxides and halides in our tests, it told rightly whether a magnet has a net moment or is an antiferromagnet in 82 of 96, made strong magnets' net moments 14% too large on average, and gave moments to 13 of 22 that have no magnetic order. Its competing phases and elements may have used any of our builds. Put on one zero, their energies agreed within 0.13 meV per atom in nine of ten, but about one magnetic run in fifty ended in another state."}, "notes": ["The moments are spins alone, and a site's is that within a sphere whose radius is about 0.4 of its atom's shortest bond.", "A label such as Co1 counts that element's sites, in the structure's order.", "The values with spin–orbit coupling rest on a further run, with no atom moved and the spins started along c. All the others leave it out.", "The polarisation is averaged over about 0.1 eV.", "Moments that are too large can reverse the polarisation's sign, as they do in iron.", "r²SCAN puts the magnetic metals Cr, Fe and Co too low in energy beside many of their compounds, so one that has been made can seem unstable, most of all where that element is among its competing phases.", "In our tests r²SCAN made most magnetic metals' net moments too large, a few by over half. A weak moment can be several times too large, and even a large one may not be real."], "caution": "Some of these results are doubtful; see the notes after them.", "values": {"magnetic_order": "ferromagnetic", "kind_of_order_is_decided_in_this_method": true, "net_moment_μB_per_formula_unit": 9.41, "magnetisation_T": 0.65, "site_moments_μB": {"Co1": 1.72, "Co2": 1.7}, "spin_polarisation_at_fermi_level_percent": 24, "with_spin_orbit": {"sizes_of_spin_moments_μB": {"Co": 1.69}, "net_spin_moment_μB_per_formula_unit": 9.32}, "without_it_on_the_same_k_points": {"sizes_of_spin_moments_μB": {"Co": 1.69}, "net_spin_moment_μB_per_formula_unit": 9.33}, "list_of_orders": [{"order": "parallel spins", "energy_meV_per_magnetic_atom": 0}, {"order": "spins opposed in none of the Co2–Co2 pairs at 2.40 Å, none of the Co1–Co2 pairs at 2.42 Å and all of the Co1–Co1 pairs at 3.92 Å", "energy_meV_per_magnetic_atom": 7.9}, {"order": "spins opposed in none of the Co2–Co2 pairs at 2.40 Å, half of the Co1–Co2 pairs at 2.42 Å and none of the Co1–Co1 pairs at 3.92 Å", "energy_meV_per_magnetic_atom": 124}, {"order": "spins opposed in all of the Co2–Co2 pairs at 2.40 Å, half of the Co1–Co2 pairs at 2.42 Å and none of the Co1–Co1 pairs at 3.92 Å", "energy_meV_per_magnetic_atom": 230}]}, "structure": {"cell": {"a": 4.805, "b": 8.423, "c": 8.372}, "sites": [["Hf", "2a", 0, 0, 0], ["Co", "4h", 0, 0.2673, 0.5], ["Co", "8k", 0.25, 0.25, 0.25], ["Zn", "4g", 0, 0.3356, 0], ["Zn", "4i", 0, 0, 0.3472], ["Zn", "4j", 0.5, 0, 0.1937]], "relaxed_in": "r²SCAN", "starting_structure": "a calculated one from the Alexandria database"}, "ground_state": {"method": "r²SCAN", "program": "dft", "energy_above_hull_meV_per_atom": 26}, "notes_on_the_results": {"notes": ["By their coarse meshes of k-points, the list's energies can be several meV off.", "This is the lowest state found from 12 collinear starts. The list's distances and energies, per Co, are from rougher runs with fewer k-points, on the structure relaxed from parallel spins. With the two compared states relaxed and with the full k-points, the best other state lies 10.2 meV per Co higher. The list leaves out further states, from +131 up."]}}